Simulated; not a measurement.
{"formula": "InGaTeSe", "space_group": "P3m1", "property": "spin–orbit splittings at the band edges", "method": {"name": "r²SCAN with spin–orbit coupling", "program": "dft", "known_error": "In our tests on 11 semiconductors with no atom heavier than tellurium, r²SCAN's split-off energies were typically 5% under the measured ones (in Carrier and Wei, arXiv:cond-mat/0403409), while its gaps are usually too narrow, and its spin splittings have had only one test against measurement (Sakano et al., arXiv:1205.3005)."}, "notes": ["The bands, and so the gap, were made self-consistent with spin–orbit coupling, with no atom moved.", "Coordinates of k are in the reciprocal axes of the conventional cell."], "caution": "Some of these results are doubtful; see the notes after them.", "values": {"r²SCAN_gap_without_the_coupling_eV": 0.32, "r²SCAN_gap_with_the_coupling_eV": 0.25, "valence_top_at": "near k = (0.03, 0.03, 0.5)", "conduction_bottom_at": "near k = (0.01, 0, 0.5)", "valence_spin_splitting_meV": 110, "conduction_spin_splitting_meV": 31, "conduction_spin_splitting_coefficient_α_eV_Å": 0.64}, "structure": {"cell": {"a": 4.052, "c": 8.402}, "sites": [["In", "1a", 0, 0, 0], ["Ga", "1a", 0, 0, 0.3099], ["Te", "1b", "1/3", "2/3", 0.8202], ["Se", "1c", "2/3", "1/3", 0.4328]], "relaxed_in": "r²SCAN+rVV10", "starting_structure": "a calculated one from the Alexandria database"}, "ground_state": {"method": "r²SCAN+rVV10", "program": "dft", "energy_above_hull_meV_per_atom": 97, "magnetic_order": "none"}, "notes_on_the_results": {"notes": ["r²SCAN's gap with the coupling, 0.25 eV, is well under HSE06's with spin–orbit coupling, 0.43, which can make the spin splittings many times too large.", "Without the coupling, neither edge is a threefold level that lies clear of the other bands, so no split-off energy is given.", "Spins at the valence edge: the band's two branches lie 111 meV apart. The edge lies 0.108 Å⁻¹ from A, where time reversal makes them meet, and 159 meV higher than the band there. That is more than the splitting, so the edge has been moved by something else, and no linear coefficient describes it.", "Spins at the conduction edge: the band's two branches lie 31 meV apart. The edge lies 0.025 Å⁻¹ from A, where time reversal makes them meet, and 9.1 meV lower than the band there. Near A they part by 2αk, with a linear coefficient α of 0.64 eV Å across [0 0 1] and next to nothing along it. The spins circle round the point at right angles to k, in Rashba's pattern. Their component along any one axis makes up at most 50% of their squared length, with each direction of k weighted by its splitting squared. Rashba's pattern makes up 100% of the spins' squared length, with the same weights.", "The remaining notes are on the crystal's structure and ground state.", "In r²SCAN+rVV10, a gap as narrow as this crystal's is often half the real one, or less."]}, "run_times": {"this_property": ["r²SCAN single point, 2 runs (4 atoms): 6 s (108 k-points) and 9 s (405 k-points) on 4 vCPUs (AMD EPYC).", "r²SCAN single point with band energies, 4 runs (4 atoms, 243 k-points): from 7 s (bands at 4 k-points) to 13 s (bands at 140 k-points) on 4 vCPUs (AMD EPYC), summing to 37 s.", "r²SCAN+SOC single point with band energies (4 atoms, 196 k-points, with a search for the band edges over many further k-points): 14 s on 16 vCPUs (AMD EPYC).", "Together these used 7.2 vCPU-minutes."]}}